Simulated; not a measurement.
{"property": "hyperfine couplings of a paramagnetic defect, as ESR and ENDOR would see them", "host": "crystalline InGaZnO₄, with Ga and Zn ordered in rows", "formula": "InGaZnO4", "defect": "Au on a site of Ga", "symbol": "Au_Ga", "charge": 1, "spin_S": "1/2", "method": "Every coupling is calculated by DFT, and not measured, in the plane-wave PAW program VASP 6.6.1 (a patched build), with the tensors as in Szász, Hornos, Marsman and Gali (Phys. Rev. B 88, 075202). Each is under its method's name: the screened hybrid HSE06; DD-PBE0, an unscreened hybrid with a share of 1/ε∞ = 0.247 of exact exchange (with ε∞ from r²SCAN in our DFT code); the meta-GGA r²SCAN; or the GGA PBEsol. With less exact exchange a trapped carrier tends to spread further. The cell has 168 sites, on r²SCAN's lattice from our DFT code, with the Γ point alone, a cutoff of 405 eV and the PAW files Au, Ga_d_GW, In_d, O and Zn_GW. The starting structure and the spin came from an earlier search over sites, shapes and spins, in r²SCAN and HSE06 in our DFT code. HSE06 relaxed it at that spin, aiming at forces under 0.05 eV/Å. Each method was then made self-consistent at that one structure and spin, from HSE06's orbitals. The contact term includes VASP's perturbative term for the core's polarisation at Au and O, which VASP finds with a GGA's potential in every method. It leaves out the frozen core's polarisation at Ga, In and Zn. No quadrupole coupling is given for Au, as the field gradient there depends too much on the PAW file or on spin–orbit coupling. The calculation is scalar-relativistic, with no spin–orbit coupling, and so has no g shift and no orbital term. It has no vibrations either. Nuclear spins, moments and abundances are from EasySpin's table, after Stone (IAEA INDC(NDS)-0658 and 0650). For Zn the quadrupole moment is from Stone's later table (INDC(NDS)-0833).", "lab_check": "For transition-metal guests' own nuclei, the method missed its check against 28 measured couplings: HSE06's median error in a coupling's size was 39%, with 8 within 30%. DD-PBE0's was 39%, r²SCAN's 51% and PBEsol's 48%. Even the 16 d³ and d⁵ ions of V to Fe, which have little orbital moment, were all too small in size in HSE06, by 30 to 57%. The 5 d⁷ and d⁸ ions of Co, Ni and Cu, whose orbital term is left out, were all too large, by 15 to 216%. For nuclei other than transition-metal guests' own, the method passed its check against 73 measured couplings of 45 centres: HSE06's median error in a coupling's size was 7%, with 65 within 30%. DD-PBE0's was 7%, r²SCAN's 10% and PBEsol's 19%. HSE06's median error in 16 measured quadrupole couplings' sizes was 8%, and 58 of 71 centres had the point group of their source's model. Signs weren't checked, and many of the measured values were read from abstracts or from others' tables. Another 8 measured centres have no finished calculation.", "known_error": "In tests in HSE06 on a few centres, the largest coupling of the atom with the most spin changed by up to 7% in a cell twice as large (5 centres, in SiC, AlN, Si₃N₄ and HfO₂), by up to 3% with a higher cutoff and finer grids (9 centres), and by under 1% when relaxed further (10). In the first two of those tests, weaker couplings changed by up to 11% and 6%. All of those were at the Γ point. For five more centres in smaller cells of InGaZnO₄, In₂O₃ and ZnO, three of them at a mean-value point, the higher cutoff and finer grids changed none by over 4%. In narrower gaps the spin reaches further, and the errors are larger: for Se⁺ in Si, in PBEsol, 512 sites on a mesh changed the nearest Si's coupling by about 20%, and a weaker one by over a factor of two. Each PAW file was tested on a few small radicals or free ions, against all-electron X2C in PySCF in the same functional, with the coupling's operator by our own code. Each isotope below has VASP's error in a for the worst test with s-like spin, and for the worst with pure p or d spin, whose a comes from polarisation alone, where there was such a test. Those errors are percentages of the all-electron HSE06 value, and a positive one lies on the side away from zero. With p or d spin, much of r²SCAN's and PBEsol's difference from HSE06 in a is this error in the core's treatment, so b and the atoms' spins compare the functionals more fairly. The field gradients weren't tested in that way. Quadrupole couplings of B, Zn, Ga, Ge and In may be somewhat off. Searching 47 defects again, with three times the random moves, found a state that was over 0.1 eV lower at 5 of their 154 stable charges (3%), all in oxides.", "definitions": "Couplings are for H = S·A·I, with the state's whole spin S, and include the sign of the isotope's magnetic moment. The isotropic part a is the contact term. The axial part b is half of the dipolar principal value of largest size, so an axial tensor has a + 2b along its axis and a − b across it. At g = 2, 28.0 MHz splits a line by 1 mT. Vzz is the electric field gradient's principal value of largest size, and η is |Vxx − Vyy|/|Vzz|. In the methods other than HSE06, b and Vzz are from the principal values whose axes lie nearest to HSE06's. An atom's spin is the net spin, in electrons, of all the space that is nearer to it than to any other atom, so a vacancy's is shared among its neighbours. The parts by angular momentum are those within its PAW sphere, which misses much of a diffuse orbital and can take in some of a neighbour's. Places are in Å from the defect's middle. They and the axes are in the Cartesian frame of the primitive cell below. A small v is a vacancy.", "notes": ["Spin lies in the d shell of Au. Except in high-spin d⁵ and octahedral d³, the missing orbital term can change its couplings by up to a factor of three, or even their sign."], "structure_in_HSE06": {"in_words": "One Au lies on a 5-fold site of Ga, with 5 O at 1.98 to 2.24 Å.", "atoms_as_element_x_y_z_spin": ["Au 0.00 0.00 0.00 0.24", "O 0.11 0.06 1.98 0.01", "O -1.48 1.33 -0.15 0.05", "O 0.40 -1.94 -0.15 0.05", "O 0.17 0.10 -2.01 0.01", "O 1.92 1.12 -0.30 0.54"]}, "spin_on_all_atoms_by_element": {"HSE06": {"Au": 0.24, "Ga": -0.01, "In": 0.0, "O": 0.74, "Zn": 0.03}, "DD-PBE0": {"Au": 0.24, "Ga": -0.01, "In": 0.0, "O": 0.74, "Zn": 0.03}, "r²SCAN": {"Au": 0.25, "Ga": -0.01, "In": 0.0, "O": 0.71, "Zn": 0.05}, "PBEsol": {"Au": 0.23, "Ga": 0.0, "In": 0.0, "O": 0.7, "Zn": 0.07}}, "isotopes": {"¹⁹⁷Au": {"I": "3/2", "γ/2π_MHz/T": 0.741, "Q_barn": 0.547, "natural_abundance_percent": 100.0, "tests_on_radicals": {"with pure d spin": {"all_electron_a_in_HSE06_MHz": -179, "VASP's_error_percent": {"HSE06": -9, "PBEsol": 14}}, "with s-like spin": {"all_electron_a_in_HSE06_MHz": 2786, "VASP's_error_percent": {"HSE06": 5, "r²SCAN": 8, "PBEsol": 12}}, "VASP's_error_in_b_in_HSE06_percent": 25}}, "¹⁷O": {"I": "5/2", "γ/2π_MHz/T": -5.774, "Q_barn": -0.0256, "natural_abundance_percent": 0.038, "tests_on_radicals": {"with s-like spin": {"all_electron_a_in_HSE06_MHz": -275, "VASP's_error_percent": {"HSE06": 3, "r²SCAN": 15, "PBEsol": 6}}, "with pure p spin": {"all_electron_a_in_HSE06_MHz": -58.8, "VASP's_error_percent": {"HSE06": 5, "r²SCAN": 69, "PBEsol": 19}}, "VASP's_error_in_b_in_HSE06_percent": 2}}, "⁶⁹Ga": {"I": "3/2", "γ/2π_MHz/T": 10.248, "Q_barn": 0.171, "natural_abundance_percent": 60.108, "tests_on_radicals": {"with s-like spin": {"all_electron_a_in_HSE06_MHz": 1783, "VASP's_error_percent": {"HSE06": -1, "r²SCAN": -3, "PBEsol": 0}}, "with pure p spin": {"all_electron_a_in_HSE06_MHz": -310, "VASP's_error_percent": {"HSE06": 22, "r²SCAN": 31, "PBEsol": 5}}, "VASP's_error_in_b_in_HSE06_percent": -2}}, "⁶⁷Zn": {"I": "5/2", "γ/2π_MHz/T": 2.669, "Q_barn": 0.122, "natural_abundance_percent": 4.1, "tests_on_radicals": {"with s-like spin": {"all_electron_a_in_HSE06_MHz": 577, "VASP's_error_percent": {"HSE06": -2, "r²SCAN": -1, "PBEsol": 0}}, "VASP's_error_in_b_in_HSE06_percent": 3}}, "¹¹⁵In": {"I": "9/2", "γ/2π_MHz/T": 9.386, "Q_barn": 0.77, "natural_abundance_percent": 95.71, "tests_on_radicals": {"with s-like spin": {"all_electron_a_in_HSE06_MHz": 3007, "VASP's_error_percent": {"HSE06": -3, "r²SCAN": 0, "PBEsol": 1}}, "with pure p spin": {"all_electron_a_in_HSE06_MHz": -489, "VASP's_error_percent": {"HSE06": -3, "r²SCAN": 2, "PBEsol": -2}}, "VASP's_error_in_b_in_HSE06_percent": 0}}}, "about_the_shells": "No symmetry was imposed on the runs. The approximate point group has those of the crystal's operations that keep the nearby atoms within 0.07 Å (0.2 Å in a flexible network, if its bonds match), and the main spins and their couplings within 15%, in HSE06 or on a mesh if one was run. Spins and tensors are averaged over it, since the supercell and its k-point often have less symmetry than the defect. Where they split like nuclei by more than that, the group found is too low. A shell is the nuclei of one element that lie about as far from the defect's middle and whose principal values match within about 5% of the largest, by symmetry or by chance. Its values are their mean, and its place, neighbours and axis are those of one of them. Only the defect's own atoms, those with the most spin and the most strongly coupled are given, and none that lies nearly as close to the defect's image in the next cell. The values are for one frozen structure, whose spin can be gathered on fewer atoms than ESR finds. A real centre that hops or tunnels between like distortions shows their average, and one on another of the host's sites may differ.", "approximate_point_group": "Cs", "shells": [{"nucleus": "¹⁹⁷Au", "count": 1, "role": "the defect's own", "place_Å": "0.00 0.00 0.00", "from_the_nearest_atom_with_the_most_spin_Å": 2.24, "neighbours": "5 O at 1.98 to 2.24 Å", "spin_on_each_atom": {"HSE06": 0.24, "DD-PBE0": 0.241, "r²SCAN": 0.246, "PBEsol": 0.234}, "spin_in_its_sphere_in_HSE06": {"p": 0.011, "d": 0.208}, "isotropic_a_MHz": {"r²SCAN": 17.5, "PBEsol": 33.1}, "core's_part_of_a_in_HSE06_MHz": -37.4, "axial_b_MHz": {"HSE06": 13.0, "DD-PBE0": 13.0, "r²SCAN": 12.1, "PBEsol": 11.6}, "principal_values_in_HSE06_MHz": [-44.0, -31.8, 1.04], "axis_of_b_in_HSE06": "0.86 0.50 -0.08"}, {"nucleus": "¹⁷O", "count": 1, "role": "the one with the most spin in HSE06", "place_Å": "1.92 1.12 -0.30", "neighbours": "2 Zn at 2.00 Å, 1 Ga at 2.10 Å and 1 Au at 2.24 Å", "spin_on_each_atom": {"HSE06": 0.544, "DD-PBE0": 0.545, "r²SCAN": 0.463, "PBEsol": 0.392}, "spin_in_its_sphere_in_HSE06": {"s": 0.011, "p": 0.466}, "isotropic_a_MHz": {"HSE06": -61.8, "DD-PBE0": -60.7, "r²SCAN": -84.7, "PBEsol": -35.8}, "core's_part_of_a_in_HSE06_MHz": 75.4, "axial_b_MHz": {"HSE06": -87.2, "DD-PBE0": -87.4, "r²SCAN": -74.8, "PBEsol": -61.7}, "principal_values_in_HSE06_MHz": [-236, 25.7, 25.2], "axis_of_b_in_HSE06": "0.83 0.48 -0.27", "quadrupole_coupling_eQVzz/h_MHz": {"HSE06": -10.9, "DD-PBE0": -10.9, "r²SCAN": -9.11, "PBEsol": -7.63}, "η_in_HSE06": 0.03}, {"nucleus": "⁶⁹Ga", "count": 1, "place_Å": "1.85 1.08 -2.40", "from_the_nearest_atom_with_the_most_spin_Å": 2.1, "neighbours": "5 O at 1.89 to 2.10 Å", "spin_on_each_atom": {"HSE06": -0.005, "DD-PBE0": -0.005, "r²SCAN": -0.005, "PBEsol": -0.004}, "spin_in_its_sphere_in_HSE06": {"s": -0.002, "p": -0.004}, "isotropic_a_MHz": {"HSE06": -42.8, "DD-PBE0": -42.4, "r²SCAN": -42.3, "PBEsol": -38.9}, "axial_b_MHz": {"HSE06": -0.37, "DD-PBE0": -0.36, "r²SCAN": -0.57, "PBEsol": -0.42}, "principal_values_in_HSE06_MHz": [-43.5, -42.6, -42.2], "axis_of_b_in_HSE06": "-0.11 -0.07 0.99", "quadrupole_coupling_eQVzz/h_MHz": {"HSE06": 19.6, "DD-PBE0": 19.6, "r²SCAN": 19.5, "PBEsol": 20.2}, "η_in_HSE06": 0.08}, {"nucleus": "¹⁷O", "count": 2, "place_Å": "0.40 -1.94 -0.15", "from_the_nearest_atom_with_the_most_spin_Å": 3.42, "neighbours": "1 Ga at 1.85 Å, 1 Au at 1.99 Å and 1 Zn at 2.04 Å", "spin_on_each_atom": {"HSE06": 0.051, "DD-PBE0": 0.051, "r²SCAN": 0.054, "PBEsol": 0.057}, "spin_in_its_sphere_in_HSE06": {"s": 0.001, "p": 0.043}, "isotropic_a_MHz": {"HSE06": -3.09, "DD-PBE0": -3.0, "r²SCAN": -7.31, "PBEsol": -2.36}, "core's_part_of_a_in_HSE06_MHz": 7.21, "axial_b_MHz": {"HSE06": -9.75, "DD-PBE0": -9.7, "r²SCAN": -10.1, "PBEsol": -9.68}, "principal_values_in_HSE06_MHz": [-22.6, 7.61, 5.69], "axis_of_b_in_HSE06": "0.65 0.76 -0.02", "quadrupole_coupling_eQVzz/h_MHz": {"HSE06": -7.45, "DD-PBE0": -7.43, "r²SCAN": -7.17, "PBEsol": -6.68}, "η_in_HSE06": 1.0}, {"nucleus": "⁶⁷Zn", "count": 2, "place_Å": "1.88 3.07 0.16", "from_the_nearest_atom_with_the_most_spin_Å": 2.0, "neighbours": "4 O at 1.95 to 2.00 Å", "spin_on_each_atom": {"HSE06": 0.01, "DD-PBE0": 0.01, "r²SCAN": 0.016, "PBEsol": 0.02}, "spin_in_its_sphere_in_HSE06": {"s": -0.003, "p": -0.001, "d": 0.013}, "isotropic_a_MHz": {"HSE06": -11.1, "DD-PBE0": -11.0, "r²SCAN": -12.2, "PBEsol": -9.1}, "axial_b_MHz": {"HSE06": 1.92, "DD-PBE0": 1.93, "r²SCAN": 2.57, "PBEsol": 2.72}, "principal_values_in_HSE06_MHz": [-13.9, -12.1, -7.23], "axis_of_b_in_HSE06": "-0.46 0.85 0.27", "quadrupole_coupling_eQVzz/h_MHz": {"HSE06": 7.82, "DD-PBE0": 7.86, "r²SCAN": 7.57, "PBEsol": 7.04}, "η_in_HSE06": 0.92}, {"nucleus": "¹⁷O", "count": 1, "place_Å": "0.11 0.06 1.98", "from_the_nearest_atom_with_the_most_spin_Å": 3.1, "neighbours": "1 Au at 1.98 Å and 3 In at 2.22 to 2.39 Å", "spin_on_each_atom": {"HSE06": 0.011, "DD-PBE0": 0.011, "r²SCAN": 0.015, "PBEsol": 0.02}, "spin_in_its_sphere_in_HSE06": {"p": 0.011}, "isotropic_a_MHz": {"HSE06": -2.38, "DD-PBE0": -2.4, "r²SCAN": -3.01, "PBEsol": -1.61}, "core's_part_of_a_in_HSE06_MHz": 1.79, "axial_b_MHz": {"HSE06": -4.13, "DD-PBE0": -4.11, "r²SCAN": -4.11, "PBEsol": -4.07}, "principal_values_in_HSE06_MHz": [-10.6, 3.32, 0.19], "axis_of_b_in_HSE06": "-0.65 -0.38 0.65", "quadrupole_coupling_eQVzz/h_MHz": {"HSE06": -8.1, "DD-PBE0": -8.06, "r²SCAN": -7.8, "PBEsol": -7.48}, "η_in_HSE06": 0.04}, {"nucleus": "¹⁷O", "count": 2, "place_Å": "1.81 2.96 -2.18", "from_the_nearest_atom_with_the_most_spin_Å": 2.64, "neighbours": "2 Ga at 1.90 Å and 1 Zn at 2.02 Å", "spin_on_each_atom": {"HSE06": 0.018, "DD-PBE0": 0.018, "r²SCAN": 0.024, "PBEsol": 0.031}, "spin_in_its_sphere_in_HSE06": {"p": 0.017}, "isotropic_a_MHz": {"HSE06": -2.44, "DD-PBE0": -2.45, "r²SCAN": -3.05, "PBEsol": -1.92}, "core's_part_of_a_in_HSE06_MHz": 2.8, "axial_b_MHz": {"HSE06": -3.7, "DD-PBE0": -3.68, "r²SCAN": -4.45, "PBEsol": -5.33}, "principal_values_in_HSE06_MHz": [-9.84, 1.37, 1.14], "axis_of_b_in_HSE06": "0.21 -0.48 0.85", "quadrupole_coupling_eQVzz/h_MHz": {"HSE06": 4.93, "DD-PBE0": 4.94, "r²SCAN": 4.73, "PBEsol": 4.48}, "η_in_HSE06": 0.54}, {"nucleus": "¹¹⁵In", "count": 2, "place_Å": "0.22 -1.81 3.17", "from_the_nearest_atom_with_the_most_spin_Å": 4.85, "neighbours": "6 O at 2.13 to 2.23 Å", "spin_on_each_atom": {"HSE06": 0.0, "DD-PBE0": 0.0, "r²SCAN": 0.0, "PBEsol": 0.0}, "isotropic_a_MHz": {"HSE06": -4.64, "DD-PBE0": -4.47, "r²SCAN": -5.94, "PBEsol": -6.15}, "axial_b_MHz": {"HSE06": 0.28, "DD-PBE0": 0.28, "r²SCAN": 0.28, "PBEsol": 0.33}, "principal_values_in_HSE06_MHz": [-4.96, -4.87, -4.08], "axis_of_b_in_HSE06": "0.01 0.73 -0.68", "quadrupole_coupling_eQVzz/h_MHz": {"HSE06": 160, "DD-PBE0": 160, "r²SCAN": 151, "PBEsol": 153}, "η_in_HSE06": 0.92}], "agreement_between_methods": {"about": "Each is against HSE06. The overlap is 1 − Σ|s − s′|/Σ(|s| + |s′|) over all atoms, and is 1 where their spins are the same. The counts and the mean are over the shells above that have a principal value of 5 MHz or more in HSE06, and the mean is of the changes' sizes, in the principal value whose axis lies nearest to that of HSE06's largest. DD-PBE0 has nearly HSE06's share of exact exchange in this host, so their agreement is little test.", "DD-PBE0": {"overlap_of_the_atoms'_spins": 1.0, "shells_with_the_same_sign_of_a": "7 of 7", "same_strongest_shell": true, "mean_change_in_the_largest_principal_value_percent": 1}, "r²SCAN": {"overlap_of_the_atoms'_spins": 0.92, "shells_with_the_same_sign_of_a": "6 of 7", "same_strongest_shell": true, "mean_change_in_the_largest_principal_value_percent": 23}, "PBEsol": {"overlap_of_the_atoms'_spins": 0.84, "shells_with_the_same_sign_of_a": "6 of 7", "same_strongest_shell": true, "mean_change_in_the_largest_principal_value_percent": 32}}, "host_crystal": {"space_group": "P2/m", "primitive_cell_Å": ["6.6346 0.0248 0.0275", "-1.6479 2.8543 0.0000", "1.6985 0.9806 8.6074"], "supercell_matrix": [[-2, -3, 1], [0, 3, -1], [-1, -3, -1]], "nearest_image_Å": 13.2}, "run_times": ["a rough start in PBEsol or PBEsol+U, an HSE06 relaxation, and the couplings in HSE06 and then in the three other methods, in VASP (168 atoms): 9,366 s on 32 vCPUs (AMD EPYC)."]}